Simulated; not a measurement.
{"formula": "Fe2RhAu", "space_group": "Pmmm", "property": "relaxed structure and formation energy", "method": {"name": "r²SCAN", "program": "our DFT code", "known_error": "On magnetic metals in our tests, it missed measured formation enthalpies by 0.08 eV per atom and volumes by 2% on average. Its competing phases and elements may have used any of our builds. Put on one zero, their energies agreed within 0.13 meV per atom in nine of ten, but about one magnetic run in fifty ended in another state."}, "notes": ["A learned potential took the relaxation's first steps, and DFT finished it. No distortion of lower symmetry was looked for, except any that an order of spins or orbitals brings, so the crystal may be unstable against one.", "The values with spin–orbit coupling rest on a further run, with no atom moved and the spins started along c. All the others leave it out. In our tests on six compounds, our DFT code and VASP differed by 0.01 eV per atom on average in the coupling's effect on the formation energy.", "The hull is built from a list of measured and predicted phases of these elements, in the same method. Most of those were relaxed by a learned potential and then loosely by DFT, which in a few left the potential's cell as it was.", "In our tests the cohesive energies of 22 transition metals missed by 0.4 eV per atom on average, and a compound carries its elements' errors in proportion.", "The states at the Fermi level are averaged over about 0.1 eV.", "The formation energy is relative to ferromagnetic bcc Fe, fcc Rh and fcc Au.", "Our list of phases has no other structure of this formula, so none was compared.", "r²SCAN puts the magnetic metals Cr, Fe and Co too low in energy beside many of their compounds, so one that has been made can seem unstable, most of all where that element is among its competing phases. In our tests, the formation energies of CoSb, Co₂P, Zr₂Co, HfCo₂, FeGe, FeSi and Cr₃Si lay about 0.1 to 0.2 eV per atom above measured ones, but those of Pt's alloys with Cr or Fe (CrPt₃, FePt, FePt₃ and Fe₃Pt) lay about as far below.", "The magnetic orders were compared without spin–orbit coupling, which is strong on Rh, and can change which is lowest.", "r²SCAN can give a metal moments that are too large, or that the real one lacks, and can choose the wrong order."], "structure": {"cell": {"a": 2.84, "b": 3.631, "c": 5.508}, "sites": [["Fe", "2q", 0, 0, 0.226], ["Rh", "1f", 0.5, 0.5, 0], ["Au", "1h", 0.5, 0.5, 0.5]], "relaxed_in": "r²SCAN", "before_relaxation": {"source": "a calculated one from the Alexandria database", "space_group": "Pmmm", "cell": {"a": 2.78, "b": 3.724, "c": 5.538}, "sites": [["Fe", "2q", 0, 0, 0.2267], ["Rh", "1f", 0.5, 0.5, 0], ["Au", "1h", 0.5, 0.5, 0.5]]}}, "values": {"formation_energy_eV_per_atom": -0.034, "energy_above_hull_meV_per_atom": 114, "cohesive_energy_eV_per_atom": 4.58, "band_gap_eV": 0.0, "states_at_fermi_level_per_eV_per_atom": 0.72, "unenhanced_sommerfeld_coefficient_mJ_per_K2_per_mol_of_atoms": 1.71, "density_g_per_cm3": 12.03, "volume_Å3_per_atom": 14.2, "magnetic_order": "ferromagnetic", "kind_of_order_is_decided_in_this_method": true, "net_moment_μB_per_formula_unit": 7.17, "formation_energy_with_spin_orbit_eV_per_atom": -0.047, "band_gap_with_spin_orbit_eV": 0.0, "states_at_fermi_level_with_spin_orbit_per_eV_per_atom": 0.76, "dimensions_of_bonding": 3, "is_polar": false, "nearest_neighbours_Å": {"Fe–Fe": 2.49, "Fe–Rh": 2.62, "Rh–Au": 2.75}, "neighbours": {"Fe": "4 Fe (1 at 2.49, 2 at 2.84 and 1 at 3.02 Å), 4 Rh at 2.62 Å and 4 Au at 2.75 Å [cuboctahedron]", "Rh": "8 Fe at 2.62 Å, 2 Au at 2.75 Å and 2 Rh at 2.84 Å [cuboctahedron]", "Au": "2 Rh at 2.75 Å, 8 Fe at 2.75 Å and 2 Au at 2.84 Å [cuboctahedron]"}, "lowest_mixture_of_other_formulas": [{"formula": "Fe5Rh3", "space_group": "Cmmm", "share_of_atoms": 0.5, "formation_energy_eV_per_atom": -0.212, "structure_is_from": "Alexandria"}, {"formula": "Fe3Rh", "space_group": "P4/mmm", "share_of_atoms": 0.25, "formation_energy_eV_per_atom": -0.165, "structure_is_from": "Alexandria"}, {"formula": "Au", "share_of_atoms": 0.25}], "energy_above_that_mixture_meV_per_atom": 114}, "run_times": {"relaxation_and_ground_state": ["The learned potential PET-OMat, first guess at the structure, which DFT may not use (4 atoms): 12 s on 4 vCPUs (AMD EPYC).", "Our DFT code, r²SCAN single point, 24 runs: from 9 s (4 atoms, 144 k-points, spin-polarised) to 81 s (8 atoms, 396 k-points, spin-polarised, light settings) on 4 vCPUs (Intel Xeon), summing to 12 min.", "Our DFT code, r²SCAN single point (8 atoms, 1,728 k-points, spin-polarised): 35 s on 16 vCPUs (Intel Xeon).", "Our DFT code, r²SCAN relaxation, 8 runs (spin-polarised): from 12 s (4 atoms, 700 k-points, 7 steps) to 61 s (4 atoms, 3,672 k-points, 7 steps) on 16 vCPUs (Intel Xeon), summing to 4.0 min.", "Our DFT code, r²SCAN single point (8 atoms, 400 k-points, spin-polarised, light settings): 2.1 min on 4 vCPUs (Intel Xeon).", "Our DFT code, r²SCAN single point with band energies (4 atoms, 3,456 k-points, bands at 597 k-points, spin-polarised): 35 s on 16 vCPUs (Intel Xeon).", "Our DFT code, r²SCAN single point with density of states (4 atoms, 2,592 k-points, spin-polarised): 20 s on 16 vCPUs (Intel Xeon).", "Our DFT code, r²SCAN+SOC single point with density of states (4 atoms, 2,592 k-points): 47 s on 16 vCPUs (Intel Xeon).", "Together these used 2.6 vCPU-hours."]}}